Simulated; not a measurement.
{"material": "InAs/ZnTe on InAs(110)", "family": "junctions between semiconductors of different families", "design": {"substrate": "InAs", "face": "110", "first": "InAs", "second": "ZnTe"}, "junction": "InAs/ZnTe on InAs(110)", "substrate": "InAs", "face": "110", "method": "VASP. Each layer is strained to the substrate's lattice and relaxed in r²SCAN+rVV10. Its band edges are HSE06's, plus the shift that spin–orbit coupling gives the valence edge in r²SCAN. A superlattice of the two, relaxed in r²SCAN, lines them up. An alloy's conduction edge is the centre of its lowest unfolded valley.", "check_against_measurements": {"summary": "Against 14 measured junctions between families, the barrier for holes missed by 0.38 eV on average and by up to 0.75. Ten have germanium or its tin alloy as one side, six of them from one laboratory, and all ten steps came out too large in size. Only two join a III–V to a II–VI, and both came out about 0.2 eV too small. The other two, with silicon and copper chloride, came out 0.6 eV too small, and silicon-rich layers were left out of these rules after that was seen. Ten were measured on (001), where the offset depends on the interface's make-up, and all were calculated on (110). Barriers for electrons missed by 0.34 on average, their changes were no better than predicting none, and the gaps weren't scored.", "properties": {"barrier for holes": {"bar": "missed, with values 0.38 eV off on average against a bar of 0.34, though its error in a change is 0.17 where predicting no change has 0.49", "least_change_taken_as_resolved": "0.65 eV"}}, "failed": {"barrier for electrons": "an error in a change of 0.34 eV, against a bar of 0.17 and 0.33 for predicting no change"}}, "limits": "The atoms are at rest and the interfaces abrupt. Each layer is taken as coherent and uniform, whether or not it could be grown so. This method's gaps are mostly too small, by up to about 0.3 eV in cubic III–V compounds, 0.5 in cubic II–VI ones and 0.9 in ZnO, so it can close a narrow gap that is really open. Real interfaces between families mix and dope each other, which is left out.", "definition": "A barrier is the step in energy that a carrier meets in passing from the first layer into the second, as the mean of the superlattice's two interfaces. For electrons it is the second layer's conduction edge less the first's, and for holes the first layer's valence edge less the second's.", "barriers_eV": {"HSE06": {"electrons": 1.566, "holes": 0.292}, "HSE06 with spin–orbit coupling": {"electrons": 1.566, "holes": 0.123}}, "alignment_as_calculated": "of type I, with both carriers in the first layer, though its smaller barrier is near enough to zero for the method's error to change the type", "first_layer": {"material": "InAs", "cell": "four atoms", "unstrained_a_by_Vegards_law_A": 6.086, "mean_strain_in_plane_percent": 0.0, "strain_along_growth_axis_percent": -0.0, "mean_tensile_stress_in_plane_GPa": -0.0, "mean_bond_lengths_A": {"In–As": 2.635}, "band_gap_eV": {"HSE06": 0.407, "HSE06 with spin–orbit coupling": 0.3}, "HSE06_valleys_above_conduction_edge_eV": {"Γ": [-0.0], "L": [1.19, 1.19, 1.19, 1.19], "X": [1.74, 1.74, 1.74], "Δ": [1.8, 1.8, 1.8]}, "r2SCAN_splitting_of_top_two_valence_bands_eV": 0.0, "structure_before_relaxing": {"cell_A": [[4.303, 0.0, 0.0], [0.0, 6.086, 0.0], [0.0, 0.0, 4.303]], "symbols": ["In", "As", "In", "As"], "positions_A": [[0.0, 0.0, 1.076], [0.0, 1.522, 3.228], [2.152, 3.043, 3.228], [2.152, 4.564, 1.076]]}, "structure_after_relaxing": {"cell_A": [[4.303, 0.0, 0.0], [0.0, 6.086, 0.0], [0.0, 0.0, 4.303]], "symbols": ["In", "As", "In", "As"], "positions_A": [[0.0, 0.0, 1.076], [0.0, 1.522, 3.228], [2.152, 3.043, 3.228], [2.152, 4.564, 1.076]]}}, "second_layer": {"material": "ZnTe", "cell": "four atoms", "unstrained_a_by_Vegards_law_A": 6.087, "mean_strain_in_plane_percent": -0.02, "strain_along_growth_axis_percent": 0.01, "mean_tensile_stress_in_plane_GPa": 0.0, "mean_bond_lengths_A": {"Zn–Te": 2.636}, "band_gap_eV": {"HSE06": 2.266, "HSE06 with spin–orbit coupling": 1.99}, "HSE06_valleys_above_conduction_edge_eV": {"Γ": [-0.0], "L": [0.41, 0.41, 0.41, 0.41], "Δ": [0.7, 0.7, 0.7], "X": [0.78, 0.78, 0.78]}, "r2SCAN_splitting_of_top_two_valence_bands_eV": 0.001, "structure_before_relaxing": {"cell_A": [[4.303, 0.0, 0.0], [0.0, 6.086, 0.0], [0.0, 0.0, 4.305]], "symbols": ["Zn", "Te", "Zn", "Te"], "positions_A": [[0.0, 0.0, 1.076], [0.0, 1.522, 3.228], [2.152, 3.043, 3.228], [2.152, 4.564, 1.076]]}, "structure_after_relaxing": {"cell_A": [[4.303, 0.0, 0.0], [0.0, 6.086, 0.0], [0.0, 0.0, 4.305]], "symbols": ["Zn", "Te", "Zn", "Te"], "positions_A": [[0.0, 0.0, 1.076], [0.0, 1.522, 3.228], [2.152, 3.043, 3.228], [2.152, 4.564, 1.076]]}}, "superlattice_before_relaxing": {"cell_A": [[4.303, 0.0, 0.0], [0.0, 6.086, 0.0], [0.0, 0.0, 34.432]], "symbols": ["In", "As", "In", "As", "In", "As", "In", "As", "In", "As", "In", "As", "In", "As", "In", "As", "Zn", "Te", "Zn", "Te", "Zn", "Te", "Zn", "Te", "Zn", "Te", "Zn", "Te", "Zn", "Te", "Zn", "Te"], "positions_A": [[4.303, 0.0, 1.076], [4.303, 1.522, 3.228], [2.152, 3.043, 3.228], [2.152, 4.564, 1.076], [4.303, 0.0, 5.379], [4.303, 1.522, 7.531], [2.152, 3.043, 7.531], [2.152, 4.564, 5.379], [4.303, 0.0, 9.683], [4.303, 1.522, 11.834], [2.152, 3.043, 11.834], [2.152, 4.564, 9.683], [4.303, 0.0, 13.986], [4.303, 1.522, 16.138], [2.152, 3.043, 16.138], [2.152, 4.564, 13.986], [4.303, 0.0, 18.29], [4.303, 1.522, 20.442], [2.152, 3.043, 20.442], [2.152, 4.564, 18.29], [4.303, 0.0, 22.595], [4.303, 1.522, 24.747], [2.152, 3.043, 24.747], [2.152, 4.564, 22.595], [4.303, 0.0, 26.899], [4.303, 1.522, 29.051], [2.152, 3.043, 29.051], [2.152, 4.564, 26.899], [4.303, 0.0, 31.204], [4.303, 1.522, 33.356], [2.152, 3.043, 33.356], [2.152, 4.564, 31.204]]}, "superlattice_after_relaxing": {"cell_A": [[4.303, 0.0, 0.0], [0.0, 6.086, 0.0], [0.0, 0.0, 34.432]], "symbols": ["In", "As", "In", "As", "In", "As", "In", "As", "In", "As", "In", "As", "In", "As", "In", "As", "Zn", "Te", "Zn", "Te", "Zn", "Te", "Zn", "Te", "Zn", "Te", "Zn", "Te", "Zn", "Te", "Zn", "Te"], "positions_A": [[4.303, -0.108, 1.175], [4.303, 1.492, 3.25], [2.152, 3.015, 3.192], [2.152, 4.491, 1.014], [4.303, -0.041, 5.394], [4.303, 1.481, 7.542], [2.152, 3.003, 7.517], [2.152, 4.521, 5.362], [4.303, -0.04, 9.695], [4.303, 1.477, 11.85], [2.152, 3.002, 11.818], [2.152, 4.524, 9.67], [4.303, -0.028, 14.021], [4.304, 1.447, 16.2], [2.152, 2.935, 16.038], [2.152, 4.535, 13.963], [4.304, 0.1, 18.212], [4.304, 1.558, 20.43], [2.152, 3.075, 20.465], [2.152, 4.635, 18.334], [4.304, 0.043, 22.585], [4.304, 1.563, 24.741], [2.152, 3.083, 24.758], [2.152, 4.607, 22.606], [4.304, 0.04, 26.889], [4.303, 1.564, 29.041], [2.152, 3.085, 29.062], [2.152, 4.606, 26.906], [4.303, 0.032, 31.182], [4.303, 1.592, 33.312], [2.152, 3.144, 33.434], [2.152, 4.601, 31.217]]}, "run_times": ["r²SCAN+rVV10 relaxation of a strained layer in VASP, 2 runs (4 atoms): 54 to 70 s each on 16 vCPUs (AMD EPYC).", "r²SCAN and HSE06 levels of a strained layer in VASP, 2 runs (4 atoms): 94 to 178 s each on 16 vCPUs (AMD EPYC).", "r²SCAN levels of a strained layer, without and with spin–orbit coupling, in VASP, 2 runs (4 atoms): 46 to 76 s each on 16 vCPUs (AMD EPYC, Intel Xeon).", "r²SCAN relaxation of the superlattice in VASP (32 atoms): 1,093 s on 16 vCPUs (AMD EPYC)."]}